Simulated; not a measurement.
{"formula": "BaLaAlS4", "space_group": "P2_1/m", "property": "relaxed structure and formation energy", "method": {"name": "r²SCAN+rVV10", "program": "dft", "known_error": "On compounds with a large volume per atom in our tests, it missed measured formation enthalpies by 0.06 eV per atom and volumes by 1.7% on average. Its competing phases and elements may have used one too. Put on one zero, their energies agreed within 0.13 meV per atom in nine of ten, but about one magnetic run in fifty ended in another state."}, "notes": ["A learned potential took the relaxation's first steps, and DFT finished it. No distortion of lower symmetry was looked for, except any that an order of spins or orbitals brings, so the crystal may be unstable against one.", "The hull is built from a list of measured and predicted phases of these elements, in the same method. Most of those were relaxed by a learned potential and then loosely by DFT, which in a few left the potential's cell as it was.", "A label such as S1 counts that element's sites, in the structure's order.", "The formation energy is relative to bcc Ba, double hcp La, fcc Al and orthorhombic S₈.", "Our list of phases has no other structure of this formula, so none was compared.", "The gap in r²SCAN+rVV10 is typically 20 to 30% too narrow, by our tests."], "caution": "Some of these results are doubtful; see the notes after them.", "values": {"formation_energy_eV_per_atom": -2.139, "energy_above_hull_meV_per_atom": 1, "cohesive_energy_eV_per_atom": 5.35, "band_gap_eV": 2.1, "gap_is_direct": false, "least_direct_gap_eV": 2.33, "density_g_per_cm3": 3.99, "volume_Å3_per_atom": 25.62, "magnetic_order": "none", "dimensions_of_bonding": 3, "is_polar": false, "nearest_neighbours_Å": {"Al–S": 2.23, "La–S": 2.91, "Ba–S": 3.11}, "neighbours": {"Ba": "8 S at 3.11 to 3.48 Å", "La": "8 S (6 at 2.91 to 2.98 and 2 at 3.55 Å) and 2 Al at 3.48 and 3.52 Å [1 more S at 4.07 Å]", "Al": "4 S at 2.23 Å [AlS₄ tetrahedron, angles 100 to 113°]", "S1": "1 Al at 2.23 Å, 1 La at 2.93 Å and 3 Ba (1 at 3.14 and 2 at 3.48 Å)", "S2": "1 Al at 2.23 Å, 3 La (1 at 2.91 and 2 at 3.55 Å) and 1 Ba at 3.11 Å", "S3": "1 Al at 2.23 Å, 2 La at 2.95 and 2.98 Å and 2 Ba at 3.26 and 3.30 Å"}, "shortest_distances_of_other_pairs_Å": {"Ba–Al": 3.81}, "lowest_mixture_of_other_formulas": [{"formula": "Ba2Al2S5", "space_group": "C2/c", "share_of_atoms": 0.643, "formation_energy_eV_per_atom": -1.918, "structure_is_by_analogy": true}, {"formula": "La2S3", "space_group": "Pnma", "share_of_atoms": 0.357, "formation_energy_eV_per_atom": -2.538, "structure_is_from": "the Materials Project"}], "energy_above_that_mixture_meV_per_atom": 1}, "structure": {"cell": {"a": 6.647, "b": 6.658, "c": 8.527, "beta": 108.08}, "sites": [["Ba", "2e", 0.2322, 0.25, 0.4328], ["La", "2e", 0.2743, 0.25, 0.9473], ["Al", "2e", 0.7232, 0.25, 0.8118], ["S", "2e", 0.9183, 0.25, 0.6417], ["S", "2e", 0.918, 0.25, 0.0764], ["S", "4f", 0.5046, 0.0058, 0.2352]], "relaxed_in": "r²SCAN+rVV10", "before_relaxation": {"source": "a calculated one from the Alexandria database", "space_group": "P2_1/m", "cell": {"a": 6.723, "b": 6.74, "c": 8.591, "beta": 107.68}, "sites": [["Ba", "2e", 0.2333, 0.25, 0.4326], ["La", "2e", 0.2749, 0.25, 0.9473], ["Al", "2e", 0.7282, 0.25, 0.8159], ["S", "2e", 0.9233, 0.25, 0.6456], ["S", "2e", 0.9243, 0.25, 0.0778], ["S", "4f", 0.4993, 0.0041, 0.231]]}}, "notes_on_the_results": {"notes": ["In a separate calculation of its elastic constants at 0 K, a strain lowered the structure's energy, so it came out mechanically unstable. These values are for it undistorted.", "No moments survive from a start with parallel spins.", "The band gap is indirect, from Γ to the zone-boundary point k = (0.5, 0, 0). The least direct gap lies at a point near k = (0.42, 0, −0.01). Here k is in the reciprocal axes of the conventional cell."]}, "run_times": {"relaxation_and_ground_state": ["The learned potential PET-MAD, first guess at the structure, which DFT may not use (14 atoms): 15 s on 4 vCPUs (Intel Xeon).", "r²SCAN+rVV10 single point (14 atoms, 24 k-points, spin-polarised): 18 s on 4 vCPUs (AMD EPYC).", "r²SCAN+rVV10 single point (14 atoms, 120 k-points): 8 s on 16 vCPUs (AMD EPYC).", "r²SCAN+rVV10 relaxation (14 atoms, 24 k-points, 6 steps): 12 s on 16 vCPUs (AMD EPYC).", "r²SCAN+rVV10 single point with band energies (14 atoms, 24 k-points, bands at 76 k-points): 8 s on 16 vCPUs (AMD EPYC).", "r²SCAN+rVV10 single point with band energies, 2 runs (14 atoms, 24 k-points): 15 s (bands at 20 k-points) and 16 s (bands at 21 k-points) on 4 vCPUs (AMD EPYC).", "Together these used 12 vCPU-minutes."]}}